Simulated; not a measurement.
{"formula": "Zr2FeRu", "space_group": "Fm-3m", "property": "magnetic ground state among collinear orders", "method": {"name": "r²SCAN", "program": "dft", "known_error": "On metals of V to Ni other than oxides and halides in our tests, it told rightly whether a magnet has a net moment or is an antiferromagnet in 82 of 96, made strong magnets' net moments 14% too large on average, and gave moments to 13 of 22 that have no magnetic order. Its competing phases and elements may have used any of our builds. Put on one zero, their energies agreed within 0.13 meV per atom in nine of ten, but about one magnetic run in fifty ended in another state."}, "notes": ["The moments are spins alone, and a site's is that within a sphere whose radius is about 0.4 of its atom's shortest bond.", "r²SCAN puts the magnetic metals Cr, Fe and Co too low in energy beside many of their compounds, so one that has been made can seem unstable, most of all where that element is among its competing phases.", "Plain r²SCAN's moments in the antiferromagnetic metals that we tested were about right where the measured ones are large, but 1 to 2 μB too high where those are about 2 μB or less. Plain r²SCAN also gives moments, small or large, to many metals that have no magnetic order."], "caution": "Some of these results are doubtful; see the notes after them.", "structure": {"cell": {"a": 6.457}, "sites": [["Zr", "8c", 0.25, 0.25, 0.25], ["Fe", "4a", 0, 0, 0], ["Ru", "4b", 0.5, 0.5, 0.5]], "relaxed_in": "r²SCAN", "starting_structure": "a calculated one from the Alexandria database"}, "values": {"magnetic_order": "antiferromagnetic", "kind_of_order_is_decided_in_this_method": true, "net_moment_μB_per_formula_unit": 0.0, "site_moments_μB": {"Fe": [1.5, -1.5], "Ru": [0.15, -0.15]}, "list_of_orders": [{"order": "the ground state's order (spins opposed in 2/3 of the Fe–Fe pairs at 4.57 Å and none at 6.46 Å)", "energy_meV_per_magnetic_atom": -54}, {"order": "spins opposed in 2/3 of the Fe–Fe pairs at 4.57 Å and 1/3 at 6.46 Å", "energy_meV_per_magnetic_atom": -30}, {"order": "parallel spins", "energy_meV_per_magnetic_atom": 0}, {"order": "spins opposed in half of the Fe–Fe pairs at 4.57 Å and all at 6.46 Å (1.1 μB on Fe)", "energy_meV_per_magnetic_atom": 44}]}, "ground_state": {"method": "r²SCAN", "program": "dft", "energy_above_hull_meV_per_atom": 74}, "notes_on_the_results": {"notes": ["By their coarse meshes of k-points, the list's energies can be several meV off.", "Spins are opposed in 2/3 of the Fe–Fe pairs at 4.57 Å and in none at 6.46 Å. The spins form alternating (100) layers, 3.2 Å apart.", "This is the lowest state found from eight collinear starts. The list's distances and energies, per Fe, are from rougher runs with fewer k-points, on the structure relaxed from parallel spins. With the two compared states relaxed and with the full k-points, this state lies 55 meV per Fe below parallel spins. The list leaves out the state without moments, which lies at +65.", "In its magnetic order, a distortion strains the crystal by up to 0.4%, which is averaged out in the structure that is given."]}}